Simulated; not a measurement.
{"formula": "Ba2NbMoO6", "space_group": "Fm-3m", "property": "refractive index and optical absorption", "method": {"name": "r²SCAN+U by independent particles, moved to HSE06's gap, without excitons, local fields, phonons or spin–orbit coupling", "program": "dft", "known_error": "We have no test on magnets, and in our tests on 54 other crystals with direct gaps over 1.2 eV, it missed the refractive index measured below the gap by 3% on average."}, "notes": ["In a magnet one shift for all transitions is crude, and those within an ion's own shell, which colour many such crystals, are missing. Its magnetic order, with its orbitals, has less symmetry than the given structure, and so adds to any difference between polarisations. Domains, or warmth, would average that part out.", "The onsets share the error of HSE06's gap. In our one test on a magnet of a 4d or 5d metal HSE06's gap was about 2 eV wider than the measured one, and in 44 magnetic insulators of 3d metals it missed by 0.7 eV on average.", "The remaining notes are on the crystal's structure and ground state.", "The gap in r²SCAN+U may be too narrow, but a U on Mo or W can also open a gap in a crystal that is really a metal.", "r²SCAN+U can choose the wrong magnetic order, or give one to a crystal that really has none."], "caution": "Some of these results are doubtful; see the notes after them.", "structure": {"cell": {"a": 8.228}, "sites": [["Ba", "8c", 0.25, 0.25, 0.25], ["Nb", "4a", 0, 0, 0], ["Mo", "4b", 0.5, 0.5, 0.5], ["O", "24e", 0.2426, 0, 0]], "relaxed_in": "r²SCAN+U (U = 2.7 eV on Mo)", "starting_structure": "a calculated one from the Alexandria database"}, "values": {"refractive_index_at_long_wavelengths": 2.47, "electronic_permittivity": 6.09, "refractive_index_at_589_nm": 2.91, "abbe_number": null, "onset_of_direct_absorption_at_1_per_μm_eV": 2.42, "onset_above_band_gap_eV": 1.24, "onset_of_direct_absorption_at_10_per_μm_eV": 2.52, "direct_absorption_at_589_nm_per_μm": 0.12, "efficiency_of_an_ideal_solar_cell_0.5_μm_thick_by_direct_absorption_percent": 6.6}, "ground_state": {"method": "r²SCAN+U", "program": "dft", "energy_above_hull_meV_per_atom": 0, "magnetic_order": "antiferromagnetic"}, "notes_on_the_results": {"notes": ["Every transition is moved down by 0.25 eV, which makes the least direct gap 1.68 eV, as in HSE06. The band gap in HSE06 is 1.18 eV, and without phonons nothing is absorbed between the two.", "The transition across r²SCAN+U's least direct gap is weak: its Kane energy 2|p|²/m is 0.04 eV, as a mean over polarisations. That is summed over the 2 transitions within about 0.03 eV of the lowest. The first transition at that point whose mean Kane energy is 1 eV or more lies 0.86 eV higher.", "Direct absorption that is under 1 per μm, but can still matter in a thick piece, begins at the least direct gap of 1.68 eV.", "Some polarisation reaches 1 per μm at 2.41 eV, and at 2.49 eV all of them do, a spread of 0.09 eV.", "Up to 9 eV, the mean ε₂, smoothed by 0.1 eV, has peaks of 14 at 2.7 eV, 7.1 at 5.1 eV, 4.9 at 6.2 eV and 6.3 at 7.9 eV.", "Light of 589 nm lies above the direct gap, so the index there is the real part of a complex one, which we haven't tested and which can change fast with the wavelength. The mean index rises by 1.9866 from 656 to 486 nm, for an Abbe number of 1.0, which doesn't count, since the crystal absorbs at or near those wavelengths.", "Sunlight (AM1.5G) offers 41.1 mA/cm² above the band gap of 1.18 eV, of which a film 500 nm thick on a mirror, with no reflection at its front, absorbs 8.5 by direct transitions. With only the radiative loss of a perfect absorber with that gap, a film's efficiency would be 6.6%. With so indirect a gap a real film also absorbs with a phonon's help, as silicon does, and could be far more efficient.", "The order of its spins splits polarisations that the given structure makes alike, so the spread of the onsets is unsure, and the birefringence may owe something to that order.", "HSE06 can hold up moments and open a false gap in a compound of a 4d or 5d metal that is really a metal, as many ruthenates and molybdates are.", "The remaining notes are on the crystal's structure and ground state.", "The lowest calculated mixture of competing phases rests on the fitted energy of Mo, with which that metal's compounds are usually off by 0.1 eV for each of its atoms, and seldom by over 0.3. Alloys and other metal-rich compounds of Mo are left out in r²SCAN+U, and one of them might lower the mixture."]}, "run_times": {"this_property": ["HSE06 single point, 2 runs (20 atoms, 32 k-points, spin-polarised): 21 to 26 s each on 16 vCPUs (AMD EPYC).", "PBEsol+U single point (20 atoms, 8 k-points, spin-polarised): 9 s on 4 vCPUs (AMD EPYC).", "r²SCAN+U single point with independent-particle optics (20 atoms, 150 k-points, 75-point k-mesh for the optics, 183 bands, k·p interpolation between the k-points, spin-polarised): 56 s on 16 vCPUs (AMD EPYC).", "r²SCAN+U single point with independent-particle optics (20 atoms, 150 k-points, 1 k-point for the optics, 69 empty bands, spin-polarised): 33 s on 16 vCPUs (AMD EPYC).", "Together these used 37 vCPU-minutes."]}}